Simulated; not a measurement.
{"formula": "HgIn2Te4", "space_group": "I-42m", "property": "the electronic and static permittivities, Born charges and optical vibrations at Γ", "method": {"name": "the dielectric response, starting from the crystal as relaxed in RPBE", "program": "our DFT code", "run_in": "RPBE", "as_run": ["Our DFT code calculated the response to a field and the vibrations at Γ by perturbation theory in RPBE, for the relaxed crystal. The k-mesh may be coarse for the vibrations. It wasn't refined further, since a small error in their forces would change the static permittivity by under 4%."], "by_quantity": ["birefringence: RPBE, of the electrons alone, at long wavelengths; in size", "refractive index: RPBE, of the electrons alone, at long wavelengths"], "in_general": "Perturbation theory gives the electronic permittivity and, except in most magnets, the Born charges. Where it can't take the ground state's functional, another stands in. Harmonic vibrations give the ions' part. Against measurements, r²SCAN's electronic permittivity was typically 5% off (HSE06's 2%), at worst 31% high or 66% low, and the top frequency 3%. Across 120 crystals, r²SCAN's static permittivity was typically 4% off below 20, and 21% above. Our DFT code gives the electrons' response and force constants. A repeat uses VASP. Our own scripts take slopes where runs give only forces or Berry phases, impose symmetry and sum rules, find the modes, and apply Gonze and Lee's formulas.", "caveats": ["In our tests r²SCAN's ε∞ was 7% above measurement in GaAs, but 29% in Cu₂O, whose band edge has d states.", "Two orderings of Hg and In have been reported. This is the one in I-42m, and the one in I-4 is calculated apart."]}, "notes": ["Our DFT code calculated the response to a field and the vibrations at Γ by perturbation theory in RPBE, for the relaxed crystal. The k-mesh may be coarse for the vibrations. It wasn't refined further, since a small error in their forces would change the static permittivity by under 4%."], "caution": "Some of these results are doubtful; see the notes after them.", "structure": {"cell": {"a": 6.438, "c": 13.34}, "sites": [["Hg", "2a", 0, 0, 0], ["In", "4d", 0, 0.5, 0.25], ["Te", "8i", 0.2721, 0.2721, 0.1181]], "relaxed_in": "RPBE", "starting_structure": "a guess, made by ordering Hg and In as in a defect stannite, in the cell of an entry of the Crystallography Open Database"}, "values": {"electronic_permittivity": 10.51, "static_permittivity": 16.6, "refractive_index": 3.243, "birefringence": 0.051, "lowest_optical_vibration_at_Γ_in_cm⁻¹": 37, "highest_vibration_at_Γ_without_the_longitudinal_shift_in_cm⁻¹": 161, "highest_vibration_at_Γ_with_the_longitudinal_shift_in_cm⁻¹": 173}, "notes_on_the_results": {"notes": ["Electronic permittivity ε∞, with the ions held: 10.62 in the plane of a and b and 10.30 along c, with a mean of 10.51. Well below the gap and above the vibrations, the mean gives a refractive index of 3.243, and the birefringence is 0.051, with the lower index for a field along c. In RPBE, whose gaps are usually too narrow, the least direct gap is only 0.50 eV, so the index and the figures that follow from it may be too large. In our tests r²SCAN's ε∞ was 7% above measurement in GaAs, but 29% in Cu₂O, whose band edge has d states.", "Born charges in e, as means over directions: Hg +2.87 (principal values +2.66, +2.66 and +3.31), In +2.88, Te −2.16 (principal values −2.82, −2.45 and −1.21).", "Static permittivity, with the ions free and the cell held: 15.4 in the plane of a and b and 19.1 along c, with a mean of 16.6. Of the 6.10 that the ions add to the mean, 2.22 comes from the vibration at 43 cm⁻¹ (kinetic energy 65% Hg and 32% Te), 1.67 from that at 137 cm⁻¹ (51% In and 49% Te) and 1.21 from that at 100 cm⁻¹ (65% Te and 28% Hg). The polar vibrations' mean frequency, weighted by what each adds and taken over inverse squares, is 63 cm⁻¹.", "Optical vibrations at Γ, without the longitudinal shift, in cm⁻¹: 37* (×2), 43*, 51, 59* (×2), 80, 100* (×2), 103*, 111, 113, 137* (×2), 139* (×2), 149, 161*. Those marked * are infrared-active. The lowest one's kinetic energy is 46% Hg, 30% Te and 24% In, and the highest one's 73% In and 26% Te. With the field that a long polar wave brings, the highest frequency in any direction is 173 cm⁻¹."], "on_the_method": {"caveats": ["In RPBE, whose gaps are usually too narrow, the least direct gap is only 0.50 eV, so the index and the figures that follow from it may be too large."]}}, "run_times": {"this_calculation": ["Our DFT code, RPBE DFPT Γ-point phonons, permittivity and Born charges with their ground state (7 atoms, 147 k-points, 2,240-point non-uniform k-mesh for the field's response in a reduced basis): 4.2 min on 16 vCPUs (AMD EPYC)."]}}